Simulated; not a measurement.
{"formula": "LaGaGe2O7", "space_group": "P2_1/c", "property": "spin–orbit splittings at the band edges", "method": {"name": "r²SCAN with spin–orbit coupling", "program": "dft", "known_error": "In our tests on 11 semiconductors with no atom heavier than tellurium, r²SCAN's split-off energies were typically 5% under the measured ones (in Carrier and Wei, arXiv:cond-mat/0403409), while its gaps are usually too narrow, and its spin splittings have had only one test against measurement (Sakano et al., arXiv:1205.3005)."}, "notes": ["The bands, and so the gap, were made self-consistent with spin–orbit coupling, with no atom moved.", "The crystal has an inversion, which with time reversal keeps every level twofold, so no band's spins are split.", "Coordinates of k are in the reciprocal axes of the conventional cell.", "The remaining notes are on the crystal's structure and ground state.", "The gap in r²SCAN is typically 20 to 30% too narrow, by our tests."], "values": {"r²SCAN_gap_without_the_coupling_eV": 3.76, "r²SCAN_gap_with_the_coupling_eV": 3.77, "valence_top_at": "near k = (0.5, 0, −0.04)", "conduction_bottom_at": "Γ", "valence_spin_splitting_meV": 0, "valence_spin_splitting_coefficient_α_eV_Å": 0, "conduction_spin_splitting_meV": 0, "conduction_spin_splitting_coefficient_α_eV_Å": 0}, "structure": {"cell": {"a": 7.344, "b": 6.64, "c": 13.01, "beta": 117.52}, "sites": [["La", "4e", 0.2389, 0.1454, 0.4761], ["Ga", "4e", 0.216, 0.104, 0.7323], ["Ge", "4e", 0.21, 0.6566, 0.453], ["Ge", "4e", 0.2985, 0.5915, 0.7172], ["O", "4e", 0.0063, 0.668, 0.9168], ["O", "4e", 0.1584, 0.6838, 0.1856], ["O", "4e", 0.2017, 0.0498, 0.8682], ["O", "4e", 0.223, 0.1067, 0.2775], ["O", "4e", 0.2482, 0.5066, 0.5745], ["O", "4e", 0.4072, 0.6803, 0.9792], ["O", "4e", 0.4358, 0.1269, 0.6988]], "relaxed_in": "r²SCAN", "starting_structure": "a calculated one from the Materials Project"}, "ground_state": {"method": "r²SCAN", "program": "dft", "energy_above_hull_meV_per_atom": 4, "magnetic_order": "none"}, "notes_on_the_results": {"notes": ["Without the coupling, neither edge is a threefold level that lies clear of the other bands, so no split-off energy is given."]}, "run_times": {"this_property": ["r²SCAN+SOC single point with band energies (44 atoms, 18 k-points, with a search for the band edges over many further k-points): 45 s on 16 vCPUs (AMD EPYC)."]}}